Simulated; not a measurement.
{"formula": "LaY2AlN", "space_group": "P4/mmm", "property": "Bader charges", "method": {"name": "r²SCAN, with Bader's analysis of the density", "program": "our DFT code", "known_error": "In our tests on over 100 crystals, our DFT code's and VASP's mean charges of an element differed by 0.01 e in the median, and by about 0.3 e at most, in perchlorates, where our DFT code's match a calculation with all the electrons."}, "notes": ["A Bader charge is not an oxidation state: in a salt it's usually smaller, and in an alloy it also counts how the atoms share the space.", "Our own script averages the atoms' charges, and gives any maximum of the density on a bond between two like atoms of a non-metal or metalloid to those atoms.", "Electrons between the atoms, as in an electride, count as an atom's unless the density has a maximum there."], "values": {"mean_charges_e": {"La": 1.21, "Y": 1.47, "Al": -2.13, "N": -2.02}, "mean_basin_volumes_Å3": {"La": 23.9, "Y": 18.2, "Al": 41.1, "N": 15.5}}, "structure": {"cell": {"a": 4.816, "c": 5.044}, "sites": [["La", "1a", 0, 0, 0], ["Y", "2e", 0, 0.5, 0.5], ["Al", "1c", 0.5, 0.5, 0], ["N", "1b", 0, 0, 0.5]], "relaxed_in": "r²SCAN", "starting_structure": "a calculated one from the Alexandria database"}, "ground_state": {"method": "r²SCAN", "program": "our DFT code", "energy_above_hull_meV_per_atom": 65, "magnetic_order": "none"}, "run_times": {"this_property": ["Our DFT code, r²SCAN single point with Bader charges (5 atoms, 700 k-points): 12 s on 4 vCPUs (AMD EPYC)."]}}